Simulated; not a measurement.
{"formula": "BiCrSnO6", "space_group": "P4_2nm", "property": "band gap", "method": {"name": "HSE06, without phonons or spin–orbit coupling, but for the values that name the coupling", "program": "dft", "known_error": "In our tests on 44 magnetic insulators of 3d metals, HSE06 missed the measured gap, mostly an edge of absorption, by 0.7 eV on average, and was usually too wide."}, "notes": ["Whether the gap is direct is judged in the zone of the magnetic cell, which is twice as large as the crystal's primitive cell and folds its bands.", "That is with the moments along c, and is only an estimate, since a magnet's band edges may be other states in the two methods.", "The remaining notes are on the crystal's structure and ground state.", "r²SCAN+U can choose the wrong magnetic order, or give one to a crystal that really has none."], "caution": "The crystal's structure or ground state is in some doubt; see the notes after the results.", "structure": {"cell": {"a": 4.735, "c": 9.557}, "sites": [["Bi", "2a", 0, 0, 0], ["Cr", "2a", 0, 0, 0.3334], ["Sn", "2a", 0, 0, 0.6674], ["O", "4c", 0.1861, 0.1861, 0.4964], ["O", "4c", 0.1921, 0.1921, 0.1744], ["O", "4c", 0.2016, 0.2016, 0.8306]], "relaxed_in": "r²SCAN+U (U = 1 eV on Cr)", "starting_structure": "a calculated one from the Alexandria database"}, "values": {"band_gap_eV": 1.88, "gap_type": "direct", "least_direct_gap_eV": 1.88, "band_gap_with_spin_orbit_eV": 1.91, "sizes_of_the_largest_moments_within_atomic_spheres_μB": {"Cr": 2.46}}, "ground_state": {"method": "r²SCAN+U", "program": "dft", "energy_above_hull_meV_per_atom": 82, "band_gap_eV": 0.67, "band_gap_with_spin_orbit_eV": 0.71, "magnetic_order": "antiferromagnetic"}, "notes_on_the_results": {"notes": ["The gap with spin–orbit coupling is HSE06's, plus the 0.03 eV that the coupling adds to the gap in r²SCAN+U on this structure.", "The coupling changes the ground state's gap, and its direct gaps on average, by so little that the bands are taken not to be inverted by it.", "The remaining notes are on the crystal's structure and ground state.", "The ground state's band edges weren't searched for again with spin–orbit coupling, so its gap with that may be too wide."]}, "run_times": {"this_property": ["HSE06 single point with band energies (36 atoms, 3×3×3 k-mesh, bands at 4 k-points, spin-polarised): 1.9 min on 32 vCPUs (AMD EPYC)."]}}